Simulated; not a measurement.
{"formula": "Ba10Sb4O3", "space_group": "I4/mmm", "property": "orbital make-up of the electronic states", "method": {"name": "r²SCAN+rVV10, with Löwdin's projections of the states", "program": "our DFT code", "known_error": "In our tests on 61 crystals, our DFT code and VASP agreed within 0.05 eV on a centre and 1 point on a share nine times in ten, but another choice of orbitals often changes a share by 10 to 60% of itself, and typically moves a centre by 0.1 eV, or by 0.3 for an early metal's d and 0.7 for a metal's p."}, "notes": ["Our DFT code projects the states on free atoms' orbitals, made orthogonal by Löwdin's method, and our own script averages over energy, so counts and shares are approximate.", "A shell's centre is the mean energy of the middle 80% of its filled states, over all its element's atoms, and its marks are the means around their 10% and 90% points. Its count includes its share of the bonds, so a formally empty shell has one too.", "What a shell has below the lowest energy that is counted, as in the 2s bands of N, O and F, is left out, so its count can be short.", "Energies are from the Fermi level, and states are counted down to −12 eV, or −17 for Ba 5p and Sb 5s. A shell may have gaps between its marks, so its centre is a mean and needn't be a level. Weight in a distant band can pull a mark far out, and the centre too.", "Densities of states are of both spins, and are converged to about 5%, except beside narrow peaks and in dips. Those at the Fermi level are averaged over about 0.1 eV, so beside a steep edge they take in its tail.", "The rest of the states lies in shells that aren't named, such as most elements' outer s, or in no orbital, as between the atoms. Most metals' empty p shells aren't projected on, so their neighbours' counts and shares take in part of that weight.", "The empty d shell of Ba is projected on for the shares, and not for the counts.", "The d shell of Ba is wide enough to take in part of the neighbours' states, so its weight at the Fermi level can be too high.", "These states are calculated without spin–orbit coupling, which would split Ba 5p and Sb 5p."], "structure": {"cell": {"a": 5.332, "c": 39.466}, "sites": [["Ba", "4c", 0, 0.5, 0], ["Ba", "4e", 0, 0, 0.0683], ["Ba", "4e", 0, 0, 0.2136], ["Ba", "8g", 0, 0.5, 0.1374], ["Sb", "4e", 0, 0, 0.302], ["Sb", "4e", 0, 0, 0.4321], ["O", "2a", 0, 0, 0], ["O", "4e", 0, 0, 0.1379]], "relaxed_in": "r²SCAN+rVV10", "starting_structure": "a calculated one from the Alexandria database"}, "values": {"filled_shells": {"Ba 5p": {"electrons_per_atom": 5.9, "centre_eV": -14.72, "lower_mark_eV": -15.3, "upper_mark_eV": -14.2}, "Sb 5s": {"electrons_per_atom": 1.8, "centre_eV": -9.26, "lower_mark_eV": -9.5, "upper_mark_eV": -9.1}, "Sb 5p": {"electrons_per_atom": 4.8, "centre_eV": -2.49, "lower_mark_eV": -3.1, "upper_mark_eV": -2.0}, "O 2p": {"electrons_per_atom": 5.3, "centre_eV": -4.38, "lower_mark_eV": -5.0, "upper_mark_eV": -3.7}}, "states_at_the_fermi_level_per_eV_per_atom": 0.42, "mean_states_per_eV_per_atom_in_ranges_from_the_fermi_level": {"−1.5 to 0 eV": 0.078, "−0.3 to 0 eV": 0.3, "0 to 0.3 eV": 0.53, "0 to 1.5 eV": 0.92}, "shares_at_the_fermi_level_percent": {"Ba 5d": 90, "Sb 5p": 4, "the rest": 4}, "states_at_the_fermi_level_per_eV_per_atom_of_its_element": {"Ba 5d": 0.64, "Sb 5s": 0.004, "Sb 5p": 0.079, "O 2p": 0.011}}, "ground_state": {"method": "r²SCAN+rVV10", "program": "our DFT code", "energy_above_hull_meV_per_atom": 21, "magnetic_order": "none"}, "notes_on_the_results": {"notes": ["Within 1.5 eV of the Fermi level the density of states, per eV and atom and averaged over about 0.1 eV, is highest (1.15) at +1.05 eV. Unaveraged, it is under 0.002, as in a gap or a very light band, from about −1.54 to −0.79 eV."]}, "run_times": {"this_property": ["Our DFT code, r²SCAN+rVV10 single point with density of states, 2 runs (17 atoms, 7×7×7 k-mesh, 13×13×13 k-mesh for the density of states): 99 s to 1.8 min each on 16 vCPUs (AMD EPYC).", "Of these, the runs added for the analysis of the shells (methods run: r²SCAN+rVV10) used 26 vCPU-minutes.", "Of these, the runs added for the analysis of the Fermi level (methods run: r²SCAN+rVV10) used 29 vCPU-minutes.", "A calculation may also rest on runs that weren't added for it."]}}